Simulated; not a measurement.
{"material": "amorphous SiO₂/largely crystalline HfO₂ with an oxide layer of 75% Nb and 25% Be", "family": "dipole layers between amorphous silica and largely crystalline hafnia", "design": {"dopant": "Nb", "codopant": "Be", "share": 25}, "added_cations_1e14_per_cm2": {"Be": 1.81, "Nb": 5.44}, "method": "Learned potentials made this structure. NEP89 quenched the two films, and PET-MAD relaxed them, and then, with every mass set to 25 u, melted the middle of the stack at 5000 K, held it at 3200 K for 4.5 ps, cooled it to 1400 K in 9 ps and then to 100 K, and relaxed it. r²SCAN at 500 eV (PAW, Γ point, dipole correction) then relaxed it for up to 12 steps, towards 0.12 eV/Å. Atoms tagged 0 stayed where the potentials put them, and those tagged 2 moved as one body. The undoped stacks' and crystalline oxides' values were calculated beforehand in the DFT code, with the same PAW files. A threshold shift is the vacuum step of a blank, which is the same stack with a layer of HfO₂, less this stack's.", "check_against_measurements": "This method missed its check: for six elements, differences between mean shifts were 0.32 V off, where 0.25 was allowed and predicting no change gives 0.44. That supports a large change's direction, and not its size. The other quantities are unchecked. No measured shift was compared for Be. No measured shift was compared for Nb.", "limits": "There is no silicon channel, gate metal or fixed charge, and the layer was put at the interface by hand. The potentials have no explicit long-range electrostatics. PET-MAD's energies favour large dipoles more than r²SCAN's do, so it probably exaggerates differences between layers. The slab's free faces can set its gap. The melt's height is fixed by an assumed volume for each oxide, which the added thickness mostly repeats.", "note": "This is one small glass. Its step scatters from glass to glass by 0.6 to 1.2 V, depending on the layer, so only the mean of many is a prediction. A state's shares are as the DFT code divides it among the atoms, and another division would give other shares.", "zero_of_the_shifts": "The blank only adds HfO₂ to HfO₂, which should shift nothing, yet its vacuum step lies 0.26 ± 0.05 V from that of the stack with no layer, for an unknown cause. So the zero of these shifts is unsure by about that much, and those from the blank were mostly more negative than the measured ones. This layer's mean shift is negative from the blank and positive from the stack with no layer, so the calculation doesn't show which way it moves a threshold.", "threshold_shift_of_all_cells_V": {"mean": -0.161, "standard_error": 0.064, "cells": 128, "mean_from_the_stack_with_no_layer": 0.104}, "r2SCAN": {"vacuum_step_hafnia_less_silica_eV": -0.291, "slab_gap_eV": 2.405, "highest_filled_state_shares": {"O": 0.95, "Si": 0.0, "Hf": 0.05, "Nb": 0.0, "Be": 0.0}, "lowest_empty_state_shares": {"O": 0.3, "Si": 0.01, "Hf": 0.03, "Nb": 0.65, "Be": 0.0}, "threshold_shift_V": -0.457, "largest_force_left_eV_per_angstrom": 0.999, "dopants": {"Be": {"effective_coordination_number": 3.45, "oxygen_bond_angstrom": 1.62, "share_of_its_oxygens_on_Si": 0.17, "share_of_its_oxygens_on_Hf": 0.67}, "Nb": {"effective_coordination_number": 4.53, "oxygen_bond_angstrom": 1.901, "share_of_its_oxygens_on_Si": 0.31, "share_of_its_oxygens_on_Hf": 0.65}}, "Si_O_Si_bridges": 42, "oxygens_on_one_Si": 12, "O_O_bonds": 0}, "structure_from_the_learned_potentials": {"cell_angstrom": [10.5, 10.5, 29.0], "elements": "O Si Si O Si Si O O O O O O O O Si Si O Si O O Si O Si O O O O O O O O O Si Si Si Si O Si O O O O O O O O O Si Si Si O O Si O Si Si Si O O Si O Si O O O O O O O O Si O O O O Hf O Hf Hf O O Hf O O Hf O O O O O O O O O Hf O O O O Hf Hf O Hf Hf Hf O O Hf O Hf O O Hf Hf Hf O Hf O Hf Hf O Hf O O O O O O O O O O O O Hf O O Hf O O Hf Hf O O Nb O O O O O O O Nb O Nb Be Be Nb O O O O Nb O Nb O O O O", "tags": "0011110101001001111010101000011110000011100111111000010001011110000010012121122121112112222211121212122112222122222112121111111221211112222112121111111111111111111111111", "positions_angstrom": [[3.792, 8.636, 7.61], [7.759, 6.128, 5.877], [9.898, 0.984, 9.344], [4.707, 8.775, 17.48], [10.402, 8.715, 8.79], [1.222, 9.844, 11.105], [2.529, 9.743, 5.681], [6.227, 5.204, 11.17], [0.84, 8.974, 7.484], [9.588, 7.354, 8.878], [9.82, 1.981, 8.013], [0.315, 0.647, 5.993], [0.784, 8.635, 10.141], [5.934, 2.507, 5.587], [5.158, 8.145, 8.351], [2.969, 2.125, 14.823], [8.216, 3.784, 11.915], [3.162, 1.33, 8.975], [5.104, 9.613, 12.175], [5.305, 6.587, 7.969], [9.622, 9.386, 13.183], [7.894, 6.068, 7.488], [5.206, 4.707, 12.347], [7.062, 10.428, 5.541], [6.588, 3.051, 9.735], [6.581, 5.103, 5.429], [7.075, 1.338, 7.739], [5.059, 8.904, 5.304], [7.426, 7.683, 5.468], [4.854, 8.494, 9.907], [2.664, 9.203, 11.657], [6.514, 0.55, 10.298], [7.411, 4.229, 10.558], [0.003, 4.905, 6.016], [1.467, 10.311, 6.766], [2.9, 5.617, 5.81], [6.392, 8.9, 7.609], [5.436, 4.038, 5.894], [4.068, 3.706, 11.751], [9.179, 6.48, 15.926], [8.892, 1.42, 10.551], [0.161, 3.307, 5.863], [8.515, 2.015, 5.69], [4.58, 5.76, 13.406], [0.419, 10.072, 12.474], [0.842, 0.694, 10.162], [2.741, 2.776, 9.549], [7.744, 0.625, 11.425], [6.153, 1.603, 9.035], [7.073, 1.446, 6.12], [10.377, 5.223, 7.615], [4.625, 1.343, 8.318], [3.629, 8.592, 5.974], [8.548, 4.983, 9.683], [6.535, 8.962, 5.97], [9.963, 1.967, 6.393], [4.356, 5.309, 8.234], [2.158, 2.683, 13.512], [9.2, 5.596, 5.295], [3.034, 4.002, 10.538], [3.525, 0.367, 10.221], [4.088, 9.52, 10.899], [9.413, 10.006, 8.847], [1.372, 5.433, 5.342], [4.016, 4.548, 5.223], [2.956, 5.472, 7.436], [5.168, 4.098, 7.51], [2.117, 0.875, 7.84], [9.769, 7.774, 13.172], [3.246, 7.139, 5.402], [9.157, 5.873, 8.468], [7.376, 3.606, 15.288], [4.233, 7.397, 23.777], [9.041, 2.17, 19.162], [0.735, 10.212, 23.732], [5.964, 8.37, 19.348], [6.024, 3.8, 13.409], [0.735, 3.592, 22.242], [4.235, 8.843, 22.255], [8.557, 6.097, 18.582], [5.987, 5.007, 21.76], [2.23, 5.124, 19.593], [7.852, 8.456, 20.138], [9.743, 9.775, 14.759], [4.234, 3.591, 22.244], [3.6, 5.89, 15.847], [3.876, 3.329, 15.501], [5.987, 10.256, 21.77], [0.734, 4.957, 23.717], [7.732, 10.211, 23.731], [7.737, 4.958, 23.717], [2.485, 5.005, 21.761], [2.888, 1.184, 19.304], [1.338, 4.273, 15.421], [3.076, 7.717, 16.924], [7.732, 2.153, 23.773], [1.181, 7.827, 15.836], [7.732, 7.398, 23.776], [0.744, 8.872, 20.132], [5.984, 6.253, 23.347], [0.311, 9.649, 16.505], [4.232, 2.151, 23.775], [0.735, 8.845, 22.257], [0.047, 6.688, 14.58], [8.548, 0.575, 18.343], [2.485, 2.477, 21.96], [9.485, 7.73, 21.965], [7.734, 8.844, 22.256], [9.483, 10.257, 21.775], [5.956, 4.569, 19.443], [5.984, 7.73, 21.964], [2.484, 10.258, 21.773], [9.484, 6.252, 23.347], [9.483, 1.01, 23.356], [2.484, 6.253, 23.347], [0.846, 3.666, 20.088], [9.537, 4.215, 19.361], [0.734, 2.153, 23.772], [9.652, 7.681, 19.566], [5.984, 1.006, 23.354], [2.034, 9.456, 17.608], [2.488, 9.831, 19.62], [4.184, 8.963, 20.13], [5.684, 2.83, 18.464], [6.564, 10.405, 18.771], [7.704, 4.029, 20.166], [6.578, 6.435, 15.213], [9.483, 2.478, 21.962], [4.238, 10.209, 23.729], [7.545, 0.765, 16.627], [4.235, 4.957, 23.717], [0.358, 6.065, 19.543], [7.106, 8.214, 17.442], [2.633, 4.1, 17.773], [5.622, 4.752, 15.321], [9.485, 5.005, 21.76], [5.982, 2.478, 21.961], [7.733, 3.592, 22.243], [2.485, 7.731, 21.965], [4.026, 3.971, 20.009], [3.826, 2.483, 18.214], [2.484, 1.008, 23.355], [2.761, 6.779, 18.546], [0.734, 7.398, 23.776], [7.553, 6.529, 16.895], [8.369, 9.794, 12.158], [10.216, 1.049, 17.011], [3.839, 5.159, 9.742], [4.538, 1.025, 16.872], [10.183, 4.904, 13.456], [2.0, 6.135, 13.687], [7.322, 1.439, 12.803], [7.963, 3.013, 13.642], [5.982, 9.695, 15.02], [0.15, 2.747, 16.087], [2.75, 4.528, 16.227], [3.481, 6.502, 14.292], [1.408, 4.422, 13.191], [9.647, 2.494, 14.496], [3.693, 0.772, 14.249], [6.305, 5.039, 17.287], [1.664, 4.462, 11.278], [5.921, 10.366, 16.959], [9.928, 3.825, 17.34], [4.534, 9.621, 13.969], [9.631, 9.16, 18.016], [3.636, 8.138, 14.603], [1.88, 1.686, 15.945], [5.592, 6.509, 19.298]]}, "structure_after_r2SCAN": {"cell_angstrom": [10.5, 10.5, 29.0], "elements": "O Si Si O Si Si O O O O O O O O Si Si O Si O O Si O Si O O O O O O O O O Si Si Si Si O Si O O O O O O O O O Si Si Si O O Si O Si Si Si O O Si O Si O O O O O O O O Si O O O O Hf O Hf Hf O O Hf O O Hf O O O O O O O O O Hf O O O O Hf Hf O Hf Hf Hf O O Hf O Hf O O Hf Hf Hf O Hf O Hf Hf O Hf O O O O O O O O O O O O Hf O O Hf O O Hf Hf O O Nb O O O O O O O Nb O Nb Be Be Nb O O O O Nb O Nb O O O O", "tags": "0011110101001001111010101000011110000011100111111000010001011110000010012121122121112112222211121212122112222122222112121111111221211112222112121111111111111111111111111", "positions_angstrom": [[3.792, 8.636, 7.61], [7.759, 6.128, 5.877], [9.854, 1.0, 9.349], [4.148, 8.856, 17.291], [10.411, 8.714, 8.793], [1.187, 9.874, 11.095], [2.529, 9.743, 5.681], [6.106, 5.292, 11.096], [0.84, 8.974, 7.484], [9.594, 7.352, 8.886], [9.82, 1.981, 8.013], [0.315, 0.647, 5.993], [0.894, 8.669, 10.068], [5.934, 2.507, 5.587], [5.158, 8.145, 8.351], [2.528, 2.185, 14.5], [7.918, 3.706, 11.892], [3.158, 1.324, 8.956], [5.048, 9.645, 12.11], [5.305, 6.587, 7.969], [9.426, 9.426, 13.03], [7.894, 6.068, 7.488], [5.044, 4.893, 12.304], [7.062, 10.428, 5.541], [6.512, 3.117, 9.651], [6.581, 5.103, 5.429], [7.075, 1.338, 7.739], [5.059, 8.904, 5.304], [7.426, 7.683, 5.468], [4.806, 8.47, 9.891], [2.646, 9.273, 11.726], [6.407, 0.58, 10.216], [7.289, 4.295, 10.532], [0.003, 4.905, 6.016], [1.467, 10.311, 6.766], [2.9, 5.617, 5.81], [6.392, 8.9, 7.609], [5.436, 4.038, 5.894], [3.975, 3.752, 11.757], [8.728, 6.608, 15.608], [8.771, 1.472, 10.464], [0.161, 3.307, 5.863], [8.515, 2.015, 5.69], [4.238, 6.078, 12.988], [0.315, 10.038, 12.415], [0.771, 0.731, 10.185], [2.766, 2.77, 9.519], [7.619, 0.661, 11.322], [6.119, 1.661, 8.995], [7.073, 1.446, 6.12], [10.377, 5.223, 7.615], [4.625, 1.343, 8.318], [3.629, 8.592, 5.974], [8.503, 4.999, 9.681], [6.535, 8.962, 5.97], [9.963, 1.967, 6.393], [4.356, 5.309, 8.234], [1.613, 2.727, 13.285], [9.2, 5.596, 5.295], [2.983, 4.03, 10.496], [3.409, 0.305, 10.172], [4.043, 9.507, 10.857], [9.42, 10.002, 8.859], [1.372, 5.433, 5.342], [4.016, 4.548, 5.223], [2.956, 5.472, 7.436], [5.168, 4.098, 7.51], [2.117, 0.875, 7.84], [9.518, 7.825, 13.029], [3.246, 7.139, 5.402], [9.157, 5.873, 8.468], [6.776, 3.109, 15.355], [3.501, 7.526, 23.506], [8.357, 2.336, 18.807], [0.004, 10.34, 23.461], [5.28, 8.497, 19.127], [5.84, 4.066, 13.465], [0.003, 3.721, 21.971], [3.504, 8.972, 21.984], [8.065, 6.318, 18.354], [5.256, 5.136, 21.489], [1.532, 5.129, 19.35], [7.173, 8.616, 19.861], [9.361, 9.954, 14.548], [3.503, 3.72, 21.973], [3.071, 5.959, 15.651], [3.463, 3.379, 15.103], [5.255, 10.386, 21.499], [0.002, 5.086, 23.446], [7.001, 10.34, 23.46], [7.005, 5.087, 23.446], [1.754, 5.134, 21.49], [2.287, 1.342, 18.92], [0.779, 4.532, 15.115], [2.551, 7.792, 16.672], [7.001, 2.282, 23.502], [0.702, 7.95, 15.613], [7.001, 7.527, 23.505], [0.068, 9.065, 19.875], [5.252, 6.382, 23.076], [-0.219, 9.752, 16.356], [3.501, 2.28, 23.504], [0.003, 8.974, 21.986], [-0.255, 6.679, 14.402], [7.954, 0.599, 18.261], [1.754, 2.606, 21.689], [8.753, 7.859, 21.694], [7.003, 8.973, 21.985], [8.752, 10.386, 21.504], [5.205, 4.706, 19.178], [5.252, 7.859, 21.693], [1.752, 10.387, 21.502], [8.752, 6.381, 23.076], [8.751, 1.139, 23.085], [1.753, 6.382, 23.076], [0.112, 3.743, 19.809], [8.803, 4.384, 19.153], [0.003, 2.282, 23.501], [9.012, 7.814, 19.403], [5.252, 1.135, 23.083], [1.498, 9.552, 17.391], [1.805, 10.028, 19.395], [3.461, 9.075, 19.86], [4.68, 3.411, 17.522], [5.933, 10.558, 18.564], [6.959, 4.109, 19.879], [5.974, 6.207, 15.18], [8.752, 2.607, 21.69], [3.507, 10.338, 23.458], [7.178, 0.609, 16.45], [3.504, 5.086, 23.446], [-0.251, 6.208, 19.45], [6.511, 8.346, 17.159], [1.776, 4.091, 17.4], [5.265, 4.371, 15.665], [8.754, 5.134, 21.489], [5.251, 2.607, 21.69], [7.002, 3.721, 21.972], [1.754, 7.86, 21.694], [3.343, 4.135, 19.795], [2.969, 2.421, 17.464], [1.753, 1.137, 23.084], [2.087, 6.745, 18.198], [0.003, 7.526, 23.505], [7.134, 6.691, 16.617], [8.258, 9.808, 11.935], [9.841, 1.202, 16.864], [3.829, 5.181, 9.722], [4.128, 1.002, 16.457], [9.846, 5.036, 13.01], [1.68, 6.209, 13.404], [7.087, 1.378, 12.705], [7.504, 2.965, 13.634], [5.508, 9.67, 14.759], [-0.276, 2.935, 16.041], [2.09, 4.786, 15.978], [3.165, 6.544, 14.057], [1.045, 4.53, 12.873], [9.235, 2.739, 14.452], [3.19, 0.797, 13.962], [6.229, 5.095, 17.279], [1.534, 4.512, 11.018], [5.492, 10.308, 16.681], [9.358, 4.067, 17.119], [4.046, 9.643, 13.724], [9.036, 9.232, 17.788], [3.186, 8.196, 14.444], [1.587, 1.906, 15.819], [4.934, 6.614, 18.997]]}, "run_times": ["melt and quench of 2 cells with the learned potential PET-MAD, 64 runs (169 atoms): 3,645 to 6,798 s each on 4 vCPUs (AMD EPYC).", "r²SCAN relaxation, 128 runs (169 atoms): 113 to 1,267 s each on 16 vCPUs (AMD EPYC, Intel Xeon).", "HSE06 single point, 4 runs (169 atoms): 490 to 841 s each on 16 vCPUs (AMD EPYC, Intel Xeon)."]}